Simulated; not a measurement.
{"material": "amorphous SiO₂/largely crystalline HfO₂ with an oxide layer of 75% Zr and 25% Na", "family": "dipole layers between amorphous silica and largely crystalline hafnia", "design": {"dopant": "Zr", "codopant": "Na", "share": 25}, "added_cations_1e14_per_cm2": {"Na": 1.81, "Zr": 5.44}, "method": "Learned potentials made this structure. NEP89 quenched the two films, and PET-MAD relaxed them, and then, with every mass set to 25 u, melted the middle of the stack at 5000 K, held it at 3200 K for 4.5 ps, cooled it to 1400 K in 9 ps and then to 100 K, and relaxed it. r²SCAN at 500 eV (PAW, Γ point, dipole correction) then relaxed it for up to 12 steps, towards 0.12 eV/Å. Atoms tagged 0 stayed where the potentials put them, and those tagged 2 moved as one body. The undoped stacks' and crystalline oxides' values were calculated beforehand in the DFT code, with the same PAW files. A threshold shift is the vacuum step of a blank, which is the same stack with a layer of HfO₂, less this stack's.", "check_against_measurements": "This method missed its check: for six elements, differences between mean shifts were 0.32 V off, where 0.25 was allowed and predicting no change gives 0.44. That supports a large change's direction, and not its size. The other quantities are unchecked. No measured shift was compared for Na. No measured shift was compared for Zr.", "limits": "There is no silicon channel, gate metal or fixed charge, and the layer was put at the interface by hand. The potentials have no explicit long-range electrostatics. PET-MAD's energies favour large dipoles more than r²SCAN's do, so it probably exaggerates differences between layers. The slab's free faces can set its gap. The melt's height is fixed by an assumed volume for each oxide, which the added thickness mostly repeats.", "note": "This is one small glass. Its step scatters from glass to glass by 0.6 to 1.2 V, depending on the layer, so only the mean of many is a prediction. A state's shares are as the DFT code divides it among the atoms, and another division would give other shares.", "zero_of_the_shifts": "The blank only adds HfO₂ to HfO₂, which should shift nothing, yet its vacuum step lies 0.26 ± 0.05 V from that of the stack with no layer, for an unknown cause. So the zero of these shifts is unsure by about that much, and those from the blank were mostly more negative than the measured ones.", "threshold_shift_of_all_cells_V": {"mean": -0.462, "standard_error": 0.076, "cells": 128, "mean_from_the_stack_with_no_layer": -0.198}, "r2SCAN": {"vacuum_step_hafnia_less_silica_eV": -2.73, "slab_gap_eV": 3.449, "highest_filled_state_shares": {"O": 0.94, "Si": 0.01, "Hf": 0.03, "Na": 0.0, "Zr": 0.01}, "lowest_empty_state_shares": {"O": 0.4, "Si": 0.0, "Hf": 0.6, "Na": 0.0, "Zr": 0.0}, "threshold_shift_V": 1.07, "largest_force_left_eV_per_angstrom": 0.114, "dopants": {"Na": {"effective_coordination_number": 4.13, "oxygen_bond_angstrom": 2.479, "share_of_its_oxygens_on_Si": 0.56, "share_of_its_oxygens_on_Hf": 0.67}, "Zr": {"effective_coordination_number": 4.69, "oxygen_bond_angstrom": 2.06, "share_of_its_oxygens_on_Si": 0.33, "share_of_its_oxygens_on_Hf": 0.58}}, "Si_O_Si_bridges": 40, "oxygens_on_one_Si": 18, "O_O_bonds": 0}, "structure_from_the_learned_potentials": {"cell_angstrom": [10.5, 10.5, 29.0], "elements": "O O O O O O Si O O O O Si O Si O O O O O O Si Si O O O Si O O Si Si O O Si O O O Si Si O O O Si O Si O Si O O O O O Si Si Si O O Si Si O Si O Si O Si O O O Si O O O Si O Hf Hf O O Hf O Hf Hf O O Hf O O Hf O O O O O Hf Hf Hf O O O O O O Hf O Hf O O O Hf O Hf O Hf Hf Hf O O Hf O O O O O O Hf O O O O O O O O Hf O O O Hf Hf O O Hf Hf O O O Na O Zr O O O O O O O Zr Zr Zr O Na O Zr Zr O O", "tags": "011100101001001010101011100101000010110010110100011001110010010011011101122211221122222221111111222122221222111221111121211112221121122121222111111111111111111111111", "positions_angstrom": [[5.513, 0.102, 5.541], [10.108, 0.647, 9.992], [8.357, 6.877, 12.142], [4.116, 8.326, 10.351], [1.048, 9.253, 6.304], [4.401, 6.578, 8.429], [4.363, 3.617, 9.709], [0.268, 1.223, 5.5], [7.306, 1.205, 11.811], [9.171, 1.807, 7.486], [7.974, 6.078, 5.372], [5.838, 1.984, 12.107], [6.774, 4.021, 6.35], [9.333, 6.546, 8.113], [6.529, 7.108, 10.18], [2.059, 8.61, 8.618], [1.795, 9.612, 10.894], [5.366, 3.629, 8.432], [9.195, 6.736, 9.713], [2.837, 3.448, 8.991], [5.228, 7.644, 9.364], [8.251, 4.642, 6.15], [4.096, 5.006, 10.557], [5.404, 3.65, 15.948], [6.904, 8.858, 15.236], [6.03, 10.327, 8.555], [4.247, 4.987, 6.387], [6.233, 3.238, 13.042], [10.263, 1.562, 8.638], [2.5, 8.383, 10.137], [8.074, 7.434, 7.559], [4.642, 2.486, 6.132], [9.298, 1.867, 5.866], [9.106, 3.44, 5.428], [0.404, 0.368, 12.573], [2.879, 0.58, 6.04], [7.188, 10.132, 11.36], [2.734, 5.609, 11.22], [4.71, 0.629, 8.014], [7.489, 8.835, 5.445], [2.996, 2.13, 16.61], [4.408, 0.924, 6.424], [1.999, 6.893, 10.541], [3.347, 0.553, 16.311], [7.22, 0.104, 7.501], [3.02, 7.176, 13.931], [5.75, 8.758, 8.318], [9.016, 5.047, 7.539], [2.831, 7.26, 6.484], [1.803, 1.784, 10.829], [2.326, 10.499, 15.217], [1.318, 0.357, 6.42], [1.547, 7.996, 7.211], [1.595, 3.178, 10.025], [3.096, 6.053, 12.711], [1.571, 4.435, 11.09], [7.268, 7.373, 6.125], [4.265, 6.544, 6.807], [8.278, 9.104, 10.657], [5.257, 3.793, 6.819], [1.049, 0.831, 7.957], [9.111, 8.958, 18.56], [5.643, 7.14, 6.165], [7.098, 10.354, 5.889], [4.994, 2.56, 10.781], [6.163, 10.468, 10.122], [0.276, 7.023, 7.493], [0.88, 0.457, 11.05], [1.639, 8.021, 13.764], [0.21, 3.047, 9.19], [8.124, 0.929, 5.228], [8.064, 7.469, 10.672], [1.453, 7.97, 16.603], [0.33, 1.908, 23.342], [0.33, 7.162, 23.34], [5.583, 3.061, 23.763], [0.305, 2.618, 18.253], [2.298, 3.25, 18.298], [9.084, 8.312, 23.764], [9.081, 9.748, 22.236], [8.381, 10.332, 15.727], [9.705, 6.425, 14.692], [2.075, 8.31, 23.766], [7.33, 7.164, 23.345], [7.33, 0.658, 21.755], [3.829, 0.658, 21.753], [2.08, 4.497, 22.243], [5.581, 8.312, 23.772], [9.081, 5.87, 23.713], [10.188, 5.444, 17.917], [1.985, 4.663, 19.977], [7.975, 10.217, 17.891], [1.686, 8.845, 18.347], [5.399, 9.843, 14.118], [7.43, 0.766, 19.577], [3.784, 4.762, 17.944], [7.334, 3.384, 21.948], [3.83, 5.91, 21.758], [0.333, 5.901, 21.76], [9.063, 9.967, 20.086], [0.332, 3.375, 21.951], [3.83, 7.16, 23.344], [5.577, 0.62, 23.71], [2.079, 9.745, 22.235], [2.104, 9.88, 20.144], [0.33, 8.625, 21.942], [2.083, 5.868, 23.714], [5.582, 4.501, 22.239], [6.713, 9.237, 12.629], [3.743, 0.662, 19.66], [1.815, 3.353, 14.198], [5.58, 9.749, 22.241], [9.084, 4.499, 22.242], [7.095, 6.225, 19.644], [3.152, 10.286, 17.82], [9.348, 9.096, 14.372], [5.62, 3.692, 17.895], [7.24, 4.988, 18.079], [2.078, 3.057, 23.771], [1.506, 4.191, 16.578], [3.831, 3.383, 21.954], [9.08, 4.982, 20.114], [5.537, 4.703, 20.108], [3.871, 5.938, 19.604], [5.334, 7.148, 19.147], [9.079, 0.618, 23.708], [3.831, 8.632, 21.955], [0.33, 0.651, 21.757], [4.33, 2.354, 18.823], [9.164, 8.311, 16.958], [7.329, 5.911, 21.76], [10.426, 7.928, 19.12], [10.373, 6.836, 16.44], [9.081, 3.06, 23.768], [5.578, 5.87, 23.713], [0.098, 10.145, 18.188], [7.331, 1.914, 23.338], [0.404, 6.055, 19.674], [7.329, 8.632, 21.954], [2.079, 0.615, 23.707], [3.829, 1.91, 23.339], [0.236, 1.04, 19.652], [2.075, 1.886, 19.829], [10.204, 0.863, 15.405], [7.183, 5.6, 14.578], [10.13, 5.18, 12.631], [9.017, 2.073, 19.914], [7.334, 3.55, 14.662], [7.946, 7.878, 19.129], [3.131, 6.121, 15.176], [4.843, 0.136, 15.931], [7.34, 1.266, 15.008], [4.23, 8.263, 13.933], [5.608, 10.344, 19.981], [8.856, 3.392, 16.398], [3.127, 4.141, 15.38], [7.97, 7.337, 14.07], [0.066, 2.865, 15.235], [4.946, 0.881, 12.907], [5.979, 8.707, 17.47], [7.07, 2.367, 18.407], [0.745, 9.788, 14.182], [8.922, 3.601, 18.369], [9.278, 3.44, 13.893], [2.273, 7.134, 19.302]]}, "structure_after_r2SCAN": {"cell_angstrom": [10.5, 10.5, 29.0], "elements": "O O O O O O Si O O O O Si O Si O O O O O O Si Si O O O Si O O Si Si O O Si O O O Si Si O O O Si O Si O Si O O O O O Si Si Si O O Si Si O Si O Si O Si O O O Si O O O Si O Hf Hf O O Hf O Hf Hf O O Hf O O Hf O O O O O Hf Hf Hf O O O O O O Hf O Hf O O O Hf O Hf O Hf Hf Hf O O Hf O O O O O O Hf O O O O O O O O Hf O O O Hf Hf O O Hf Hf O O O Na O Zr O O O O O O O Zr Zr Zr O Na O Zr Zr O O", "tags": "011100101001001010101011100101000010110010110100011001110010010011011101122211221122222221111111222122221222111221111121211112221121122121222111111111111111111111111", "positions_angstrom": [[5.513, 0.102, 5.541], [10.068, 0.628, 9.966], [8.199, 6.848, 12.128], [4.095, 8.338, 10.35], [1.048, 9.253, 6.304], [4.401, 6.578, 8.429], [4.345, 3.639, 9.694], [0.268, 1.223, 5.5], [7.119, 1.159, 11.934], [9.171, 1.807, 7.486], [7.974, 6.078, 5.372], [5.637, 1.942, 12.092], [6.774, 4.021, 6.35], [9.333, 6.546, 8.113], [6.492, 7.094, 10.151], [2.059, 8.61, 8.618], [1.762, 9.618, 10.901], [5.366, 3.629, 8.432], [9.173, 6.772, 9.717], [2.837, 3.448, 8.991], [5.198, 7.657, 9.354], [8.251, 4.642, 6.15], [4.078, 5.011, 10.588], [4.694, 3.764, 15.923], [6.481, 8.777, 15.263], [6.03, 10.327, 8.555], [4.247, 4.987, 6.387], [5.901, 3.214, 13.053], [10.263, 1.562, 8.638], [2.476, 8.392, 10.141], [8.074, 7.434, 7.559], [4.642, 2.486, 6.132], [9.298, 1.867, 5.866], [9.106, 3.44, 5.428], [0.204, 0.311, 12.523], [2.879, 0.58, 6.04], [7.035, 10.096, 11.432], [2.707, 5.619, 11.238], [4.71, 0.629, 8.014], [7.489, 8.835, 5.445], [2.308, 2.209, 16.622], [4.408, 0.924, 6.424], [1.983, 6.898, 10.542], [2.746, 0.643, 16.319], [7.22, 0.104, 7.501], [2.746, 7.269, 13.911], [5.75, 8.758, 8.318], [9.016, 5.047, 7.539], [2.831, 7.26, 6.484], [1.744, 1.779, 10.868], [1.76, 10.569, 15.219], [1.318, 0.357, 6.42], [1.547, 7.996, 7.211], [1.594, 3.17, 10.035], [3.012, 6.099, 12.746], [1.572, 4.425, 11.102], [7.268, 7.373, 6.125], [4.265, 6.544, 6.807], [8.187, 9.105, 10.775], [5.257, 3.793, 6.819], [1.049, 0.831, 7.957], [8.395, 9.007, 18.575], [5.643, 7.14, 6.165], [7.098, 10.354, 5.889], [4.936, 2.533, 10.722], [6.125, 10.466, 10.126], [0.276, 7.023, 7.493], [0.818, 0.441, 11.042], [1.325, 8.031, 13.631], [0.217, 3.042, 9.19], [8.124, 0.929, 5.228], [8.008, 7.469, 10.657], [0.759, 8.137, 16.519], [-0.462, 2.022, 23.319], [-0.462, 7.277, 23.317], [4.791, 3.176, 23.741], [-0.43, 2.685, 18.214], [1.555, 3.34, 18.282], [8.292, 8.427, 23.742], [8.289, 9.862, 22.213], [7.96, 10.252, 15.762], [9.139, 6.411, 14.718], [1.283, 8.425, 23.743], [6.538, 7.279, 23.322], [6.538, 0.773, 21.733], [3.037, 0.773, 21.731], [1.288, 4.612, 22.22], [4.788, 8.427, 23.75], [8.288, 5.985, 23.691], [9.448, 5.507, 17.916], [1.226, 4.766, 19.961], [7.26, 10.227, 17.893], [0.969, 8.948, 18.295], [5.14, 10.033, 14.214], [6.664, 0.812, 19.524], [3.053, 4.84, 17.908], [6.542, 3.499, 21.926], [3.038, 6.024, 21.735], [-0.459, 6.016, 21.738], [8.315, 10.033, 20.08], [-0.46, 3.49, 21.928], [3.038, 7.275, 23.322], [4.785, 0.735, 23.687], [1.287, 9.86, 22.212], [1.314, 9.99, 20.112], [-0.462, 8.74, 21.919], [1.291, 5.983, 23.692], [4.79, 4.616, 22.216], [6.468, 9.183, 12.67], [2.985, 0.76, 19.644], [1.226, 3.472, 14.203], [4.788, 9.864, 22.218], [8.292, 4.614, 22.22], [6.35, 6.275, 19.618], [2.466, 10.364, 17.812], [8.947, 9.05, 14.396], [4.881, 3.752, 17.868], [6.495, 5.037, 18.051], [1.286, 3.172, 23.749], [0.813, 4.299, 16.562], [3.038, 3.498, 21.931], [8.306, 5.056, 20.099], [4.769, 4.79, 20.092], [3.123, 6.033, 19.562], [4.601, 7.215, 19.114], [8.287, 0.732, 23.686], [3.039, 8.747, 21.933], [-0.462, 0.766, 21.734], [3.576, 2.455, 18.843], [8.522, 8.332, 16.988], [6.537, 6.026, 21.738], [9.736, 8.034, 19.155], [9.753, 6.879, 16.428], [8.288, 3.175, 23.746], [4.786, 5.985, 23.69], [-0.652, 10.227, 18.145], [6.538, 2.029, 23.315], [-0.36, 6.143, 19.657], [6.537, 8.747, 21.931], [1.287, 0.73, 23.684], [3.037, 2.025, 23.316], [-0.508, 1.116, 19.62], [1.317, 1.984, 19.817], [9.635, 0.937, 15.35], [6.582, 5.752, 14.469], [9.873, 5.235, 12.652], [8.255, 2.124, 19.858], [6.829, 3.839, 14.646], [7.254, 7.901, 19.138], [2.622, 6.24, 15.192], [4.251, 0.25, 15.97], [6.678, 0.873, 14.91], [3.911, 8.376, 14.043], [4.836, 10.436, 19.991], [8.13, 3.379, 16.376], [2.525, 4.282, 15.408], [7.492, 7.461, 13.934], [-0.49, 2.917, 15.229], [4.658, 0.864, 12.804], [5.339, 8.667, 17.321], [6.309, 2.41, 18.366], [0.352, 9.709, 14.134], [8.177, 3.647, 18.329], [8.746, 3.594, 13.922], [1.534, 7.212, 19.209]]}, "run_times": ["melt and quench of 2 cells with the learned potential PET-MAD, 64 runs (165 atoms): 2,110 to 6,546 s each on 4 vCPUs (AMD EPYC, Intel Xeon).", "r²SCAN relaxation, 128 runs (165 atoms): 109 to 1,124 s each on 16 vCPUs (AMD EPYC, Intel Xeon).", "HSE06 single point, 4 runs (165 atoms): 453 to 757 s each on 16 vCPUs (AMD EPYC)."]}